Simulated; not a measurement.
{"formula": "CsMnPuF6", "space_group": "P312", "property": "magnetic ground state among collinear orders", "method": {"name": "r²SCAN+U (U = 1.7 eV on Mn and 1 eV on Pu)", "program": "dft", "known_error": "On oxides and halides with a U in our tests, it told rightly whether a magnet has a net moment or is an antiferromagnet in 158 of 184, missed measured ordered moments by 0.3 μB on average, and gave an order to 10 of 11 that really have none."}, "notes": ["The moments are spins alone, and a site's is that within a sphere whose radius is about 0.4 of its atom's shortest bond.", "The values with spin–orbit coupling rest on a further run, with no atom moved and the spins started along c. All the others leave it out. A small change in an actinide's spin doesn't show that the coupling matters little.", "The moments on plutonium are the spins alone, without the orbital moment, which opposes the spin and is usually as large or larger. The real moments on plutonium, and their order, may be quite different, or they may vanish. With five 5f electrons plutonium's real moment is about 1 μB at most, and with six it is zero, so a larger spin here doesn't mean a larger real moment.", "In our tests on five chlorides and bromides, the gap in r²SCAN with a U was up to 1.5 eV too narrow. We have tested no fluoride, whose gap may be several eV too narrow.", "With spin–orbit coupling a gap in r²SCAN+U is usually too narrow, so it needn't be nearer the real one than the gap without."], "caution": "Some of these results are doubtful; see the notes after them.", "structure": {"cell": {"a": 6.047, "c": 6.235}, "sites": [["Cs", "1a", 0, 0, 0], ["Mn", "1d", "1/3", "2/3", 0.5], ["Pu", "1f", "2/3", "1/3", 0.5], ["F", "6l", 0.0196, 0.3946, 0.6876]], "relaxed_in": "r²SCAN+U (U = 1.7 eV on Mn and 1 eV on Pu)", "starting_structure": "a calculated one from the Alexandria database"}, "values": {"magnetic_order": "ferrimagnetic", "kind_of_order_is_decided_in_this_method": true, "net_moment_μB_per_formula_unit": 0.0, "site_moments_μB": {"Mn": 4.27, "Pu": -4.38, "F": 0.03}, "with_spin_orbit": {"sizes_of_spin_moments_μB": {"Mn": 4.27, "Pu": 4.23}, "net_spin_moment_μB_per_formula_unit": 0.14}, "without_it_on_the_same_k_points": {"sizes_of_spin_moments_μB": {"Mn": 4.27, "Pu": 4.38}, "net_spin_moment_μB_per_formula_unit": 0.0}, "list_of_orders": [{"order": "spins opposed in 2/3 of the Mn–Pu pairs at 3.50 Å and all of the Mn–Mn pairs at 6.21 Å", "energy_meV_per_magnetic_atom": -2.3}, {"order": "spins opposed in all of the Mn–Pu pairs at 3.50 Å and all of the Mn–Mn pairs at 6.21 Å", "energy_meV_per_magnetic_atom": -2.3}, {"order": "spins opposed in 2/3 of the Mn–Pu pairs at 3.50 Å and none of the Mn–Mn pairs at 6.21 Å", "energy_meV_per_magnetic_atom": -2.3}, {"order": "the ground state's order (spins opposed in all of the Mn–Pu pairs at 3.50 Å and none of the Mn–Mn pairs at 6.21 Å)", "energy_meV_per_magnetic_atom": -2.2}, {"order": "parallel spins", "energy_meV_per_magnetic_atom": 0}]}, "ground_state": {"method": "r²SCAN+U", "program": "dft", "energy_above_hull_meV_per_atom": 129}, "notes_on_the_results": {"notes": ["By their coarse meshes of k-points, the list's energies can be several meV off.", "Spins are opposed in all of the Mn–Pu pairs at 3.49 Å.", "This is the lowest state found from 12 collinear starts. The list's distances and energies, per Mn or Pu atom, are from rougher runs with fewer k-points, on the structure relaxed from parallel spins. With the two compared states relaxed and with the full k-points, this state lies 2.6 meV per Mn or Pu atom below parallel spins. The order that is lowest in the list has no final run to set against this one, so the pattern of the opposed spins is in doubt. The list leaves out further states, from −1.1 up.", "An order of the f orbitals shifts atoms by up to 0.03 Å, which is averaged out in the structure that is given. Before that averaging, Pu has 6 F (2 at 2.28, 2 at 2.29 and 2 at 2.31 Å).", "The electrons with a U may settle in several states, and this is the lowest that a search found in this cell. The orbitals with a U have less symmetry than the starting structure, and the atoms were free to follow. A run that starts from free atoms' orbitals, with high parallel spins, ends instead in a metal. That lies 61 meV per atom above the lowest state that a search of the orbitals finds, with both on a starting guess that a learned potential had relaxed and DFT hadn't."]}}